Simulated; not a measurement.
{"formula": "AgGaS2", "space_group": "I-42d", "property": "the gap and the moments in a hybrid functional", "method": {"name": "a hybrid functional, starting from the crystal as relaxed in r²SCAN", "program": "dft", "settings": {"hybrid": "r2SCANh"}, "run_in": "r²SCANh", "as_run": ["The DFT code calculated the crystal as relaxed in r²SCAN, with no atom moved, in r²SCANh, which has 10% exact exchange at every range, with the rest of exchange and correlation from r²SCAN."], "in_general": "Bands and any moments are made self-consistent in the hybrid from the ground state's magnetic order, with atoms held and without spin–orbit coupling. The less a crystal screens, the more exact exchange it needs. In our tests against 125 nonmagnetic solids' measured gaps, HSE06 was mostly nearer where PBE0 gave under 5 eV, which averaged 0.5 too wide. PBE0 was nearer above. Beyond 6.5 eV both fell short. The DFT code gives the levels and the moments, and our own scripts find the band edges among them."}, "notes": ["The DFT code calculated the crystal as relaxed in r²SCAN, with no atom moved, in r²SCANh, which has 10% exact exchange at every range, with the rest of exchange and correlation from r²SCAN."], "values": {"band_gap_by_r²SCANh_in_eV": 2.22}, "structure": {"cell": {"a": 5.758, "c": 10.384}, "sites": [["Ag", "4a", 0, 0, 0], ["Ga", "4b", 0, 0, 0.5], ["S", "8d", 0.2894, 0.25, 0.125]], "relaxed_in": "r²SCAN", "starting_structure": "a measured one from the Crystallography Open Database"}, "notes_on_the_results": {"notes": ["Band gap (r²SCANh): 2.22 eV, direct, at Γ. r²SCAN's own gap is 1.57 eV, and direct."]}, "run_times": {"this_calculation": ["r²SCANh single point with band energies (8 atoms, 75 k-points, bands at 3 k-points): 37 s on 16 vCPUs (AMD EPYC)."]}}